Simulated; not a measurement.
{"property": "core-level binding energies and their shifts (XPS)", "surface": "hydroxylated hexagonal La₂O₃(0001), with 10.0 OH per nm²", "species": "What this step leaves on the surface.", "step": "First ligand exchange, on hydroxylated hexagonal La₂O₃(0001), with 10.0 OH per nm²: AlMe₂(OiPr) monomer binds at O–H and loses Me as CH₄", "equation": "O–H* + AlMe₂(OiPr) → O–AlMe(OiPr)* + CH₄", "notation": "A star marks what is bound to the surface. Me is methyl and OiPr is isopropoxo. AlMe₂(OiPr) arrives as a monomer. Such compounds can form dimers or chains, and the energies leave out what it takes to part those.", "molecules": ["AlMe₂(OiPr), isopropoxodimethylaluminium (DMAI)", "CH₄, methane"], "structure_from": "r²SCAN+rVV10 in our DFT code relaxed it, after a search with a learned potential. In that functional the step's energy is -3.84 eV, where a negative one is downhill. That doesn't show that the step occurs, and the product may have lower forms.", "series": ["Core levels after a step on several surfaces: AlMe₂(OiPr) monomer binds at X–H and loses Me as CH₄, changing the surface", "Core levels after a step on hydroxylated hexagonal La₂O₃(0001), with 10.0 OH per nm²: a precursor of Al binds at O–H and loses Me as CH₄, changing the rest of the precursor", "Core levels after a step on hydroxylated hexagonal La₂O₃(0001), with 10.0 OH per nm²: AlMe₂(OiPr) monomer loses one Me after another, the first as it arrives from the gas, changing the number of ligands already lost"], "slab": "The slab was cut from the bulk crystal, with 2 layers of five planes, of which the lowest is held. Water was split on it, at places that were sought with the learned potential PET-MAD and ranked in r²SCAN+rVV10. Its top layer is an oxyhydroxide, with one OH in twelve buried. Its back is bare and relaxed. Here its cell has 61 O, 36 La, 21 H, Al and 4 C in all, on 1.20 nm², which makes 0.83 of the added species per nm². The ending has many forms. This is the lowest that a search found in this cell, and an adsorbate may bring about a lower one. The clean face is metastable, as a rearranged form of a slab of 108 atoms lies about 0.2 eV lower in r²SCAN+rVV10.", "definition": "A binding energy is the energy that takes one electron out of that atom's core shell, with the other electrons relaxed and the nuclei held, as in the main line of an X-ray photoelectron spectrum (XPS). It counts from the clean face's vacuum level, with the substrate's own lines held where they are on the clean face, as spectra are aligned in practice. A measured spectrum counts from the sample's Fermi level, and so lies several eV lower, so it's the distances between the lines here, the substrate's included, that compare with one. A shift is this line less the other, so that a positive one is a higher binding energy. Its initial-state part is the change in the depth of the shell's Kohn–Sham level without a hole, and its final-state part is the rest, which is negative where the hole is better screened. Satellites, multiplets and vibrations are left out.", "method": "Plane-wave PAW DFT in VASP 6.6.1, in r²SCAN, HSE06 and PBEsol, all on that one structure, with a cutoff of 450 eV, real-space projectors, Gaussian smearing of 0.05 eV, the Γ point, and the Coulomb kernel cut off across the vacuum. The PAW files are O, La, H, Al_GW and C. Each energy is the difference of two self-consistent total energies, with and without the hole (ΔSCF). The hole is spherical and has no spin, and the rest of the core is frozen. The runs have no spin. The electron leaves the slab. Our own classical correction turns the thin slab, with a hole in every cell, into a thick solid with one hole. It treats the hole as a charge in a layered dielectric (after Komsa and Pasquarello, Phys. Rev. Lett. 110, 095505, 2013), whose permittivity is the slab's own answer to a field in r²SCAN. With a hole the bands' fillings are held, with few or no empty bands, so VASP's warnings of too few bands and of their order are expected. The energy is minimised until a step gains under 3 meV, or for at most 16 steps (twice, if those still gain over 30), in PBEsol from the ground state's orbitals, and then in each other functional from the last one's. That aims at the state which grows out of the ground state, though where the hole pulls an empty level down, electrons can drift into it. Charges are Bader's, from critic2, and count the hole's own. They're only a rough guide to a shift, since a hole makes its atom's basin swell, and the border between two atoms of one element moves easily. So a species' gain of Bader electrons overstates what the hole draws from the slab, most of all where its atom is bonded to the surface. A bond here is a distance within about 0.4 Å of the sum of two covalent radii. For H that is 0.3 Å, so a line's fragment may be named without an H that bridges to the surface.", "scale": "The calculation gives only differences, so each functional is made to match one measured line of each element, which no shift depends on: Al 2p3/2 at 72.7 eV from the Fermi level in aluminium (as given by Preobrajenski et al., 2021), with HSE06 made to match r²SCAN on AlCl3 gas instead; O 1s at 539.9 eV in H2O gas (as given by Ozaki et al., 2016); C 1s at 290.84 eV in CH4 gas (as given by Wang and Chong, 2025). ", "known_errors": "Our lab check was on OH, water and small molecules on oxides, half of them on TiO₂. r²SCAN missed 14 measured shifts between two lines of one element in one sample by 0.30 eV on average, or 11% of their mean size (HSE06 by 0.31 eV and PBEsol by 0.29 eV), and by 1.1 at most, and had the right sign in 14 of the 14 of 0.2 eV or more. It missed 4 distances between lines of unlike elements by 0.34 eV on average, or 0.16% (HSE06 by 0.26 eV and PBEsol by 0.53 eV), and by 0.5 at most. That met our own marks. It had no case like this one, with such a species on this sort of substrate, so these values' errors may be larger. The scale of Al is set in a metallic crystal, and carries over to other materials less well. On such scales r²SCAN's binding energies of gases were off from measurements by -0.1 to +0.1 eV for Sn, -1.2 to -0.3 eV for Ti, -1.1 to -0.3 eV for Cr, +0.3 to +0.4 eV for Fe and +0.2 to +0.9 eV for Co (at most 0.3%), and no other element was tested. A distance between such a line and another element's has that error too, and shifts between like compounds should be surer. On the molecules by which we chose the PAW files, r²SCAN's shifts differed on average from those of all-electron PySCF, whose whole core relaxes, by 0.15 eV for Al (6%; 6 molecules; 0.09 eV in the final-state part alone), 0.03 eV for O (2%; 8 molecules; 0.05 eV in the final-state part alone) and 0.05 eV for C (1%; 10 molecules; 0.03 eV in the final-state part alone). In tests on a few insulators and semiconductors, a line moved by 0.03 eV on average and 0.16 at most with the holes twice as far apart, at the same coverage (21 holes, in PBEsol); by 0.03 eV on average and 0.10 at most with a thicker slab (9 holes, in PBEsol); by 0.01 eV on average and 0.08 at most with a finer k-mesh (15 holes, in PBEsol); by 0.03 eV on average and 0.13 at most with a cutoff of 600 eV and exact projectors (9 holes, in r²SCAN). Between our thin slabs of one compound, the distance of the substrate's own lines from each other varies by up to about 0.4 eV (0.7 in SrTiO₃). No shift of a surface species from a free molecule was checked against measurements, and such a one also has the error of the face's vacuum level. The lines are for this coverage, and include the field of the species in the other cells. In three PBEsol tests outside metals, a quarter of the coverage moved a line by 0.14 to 0.37 eV, or 14 to 27% of the species' change to the vacuum level. A line also depends on its structure: bonds 0.02 Å shorter moved one molecule's Hf 4f by 0.22 eV.", "not_calculated": "La's line, which charge transfer splits in two.", "substrate": {"about": "Its own lines are of a hole on one atom near the clean slab's middle, which is only 6 Å under its outermost atoms, moved by their initial-state shifts to the mean of that element's atoms there.", "doubt": "The energy of the hole in O was slow to settle, so such a line, and the shifts from it, are less sure.", "binding_energy_eV": {"O 1s": {"r²SCAN": 532.08, "HSE06": 532.0, "PBEsol": 532.34}}, "standard_deviation_of_those_atoms'_levels_in_r²SCAN_eV": {"O": 0.11}, "electronic_permittivity_in_the_slab's_middle_in_r²SCAN": 4.2, "change_of_the_vacuum_level_from_the_clean_face's_in_r²SCAN_eV": 0.39}, "lines": [{"line": "Al 2p3/2", "atom": "Al1", "which_is": "Al in C4H10AlO, bonded to O and C, and to 2 O of the surface", "atoms_like_it_with_itself": 1, "bond_lengths_ang": {"O": [1.79], "C": [1.97], "surface O": [1.76, 1.8]}, "height_over_the_clean_face's_outermost_heavy_atom_ang": 0.8, "doubt": "Its energy was slow to settle, as La₂O₃'s is without a hole too, and so is a little less sure.", "binding_energy_eV": {"r²SCAN": 76.8, "HSE06": 76.75, "PBEsol": 76.67}, "shifts": [{"from": "free AlMe2(OiPr)'s Al bonded to O and 2 C", "eV": {"r²SCAN": -2.63, "HSE06": -2.68, "PBEsol": -2.7}, "initial-state_part_in_r²SCAN_eV": -1.43, "final-state_part_in_r²SCAN_eV": -1.2}], "in_r²SCAN": {"bader_charge_without_and_with_the_hole_e": [2.41, 2.74], "species'_gain_of_bader_electrons_with_the_hole": 0.3, "correction_for_the_hole's_images_already_included_eV": 3.22}}, {"line": "O 1s", "atom": "O2", "which_is": "O in C4H10AlO, bonded to C and Al, and to La of the surface", "atoms_like_it_with_itself": 1, "bond_lengths_ang": {"C": [1.43], "Al": [1.79], "surface La": [3.03]}, "hydrogen_bonds": ["accepted from O, 2.22 Å from the H", "accepted from O, 2.08 Å from the H"], "height_over_the_clean_face's_outermost_heavy_atom_ang": 1.2, "doubt": "Its energy was slow to settle, as La₂O₃'s is without a hole too, and so is a little less sure.", "binding_energy_eV": {"r²SCAN": 535.03, "HSE06": 535.0, "PBEsol": 535.12}, "shifts": [{"from": "the substrate's own line", "eV": {"r²SCAN": 2.95, "HSE06": 2.99, "PBEsol": 2.78}, "initial-state_part_in_r²SCAN_eV": 1.5, "final-state_part_in_r²SCAN_eV": 1.45}, {"from": "free AlMe2(OiPr)'s O bonded to C and Al", "eV": {"r²SCAN": -1.77, "HSE06": -1.75, "PBEsol": -1.8}, "initial-state_part_in_r²SCAN_eV": -0.62, "final-state_part_in_r²SCAN_eV": -1.15}], "in_r²SCAN": {"bader_charge_without_and_with_the_hole_e": [-1.38, -0.79], "species'_gain_of_bader_electrons_with_the_hole": 0.13, "correction_for_the_hole's_images_already_included_eV": 3.32}}, {"line": "C 1s", "atom": "C3", "which_is": "C in C4H10AlO, bonded to H, O and 2 C", "atoms_like_it_with_itself": 1, "bond_lengths_ang": {"H": [1.1], "O": [1.43], "C": [1.52, 1.52]}, "height_over_the_clean_face's_outermost_heavy_atom_ang": 2.3, "doubt": "Its energy was slow to settle, as La₂O₃'s is without a hole too, and so is a little less sure.", "binding_energy_eV": {"r²SCAN": 290.37, "HSE06": 290.43, "PBEsol": 290.36}, "shifts": [{"from": "free AlMe2(OiPr)'s C bonded to H, O and 2 C", "eV": {"r²SCAN": -1.53, "HSE06": -1.51, "PBEsol": -1.58}, "initial-state_part_in_r²SCAN_eV": -0.51, "final-state_part_in_r²SCAN_eV": -1.02}], "in_r²SCAN": {"bader_charge_without_and_with_the_hole_e": [0.59, -0.54], "species'_gain_of_bader_electrons_with_the_hole": 0.11, "correction_for_the_hole's_images_already_included_eV": 3.44}}, {"line": "C 1s", "atom": "C4", "which_is": "C in C4H10AlO, bonded to 3 H and Al", "atoms_like_it_with_itself": 1, "bond_lengths_ang": {"H": [1.1, 1.1, 1.1], "Al": [1.97]}, "height_over_the_clean_face's_outermost_heavy_atom_ang": 2.3, "doubt": "Its energy was slow to settle, as La₂O₃'s is without a hole too, and so is a little less sure.", "binding_energy_eV": {"r²SCAN": 287.65, "HSE06": 287.7, "PBEsol": 287.72}, "shifts": [{"from": "free AlMe2(OiPr)'s C bonded to 3 H and Al", "eV": {"r²SCAN": -1.93, "HSE06": -1.92, "PBEsol": -1.96}, "initial-state_part_in_r²SCAN_eV": -0.93, "final-state_part_in_r²SCAN_eV": -1.0}], "in_r²SCAN": {"bader_charge_without_and_with_the_hole_e": [-0.7, -1.34], "species'_gain_of_bader_electrons_with_the_hole": 0.12, "correction_for_the_hole's_images_already_included_eV": 3.46}}, {"line": "C 1s", "atom": "C5", "which_is": "C in C4H10AlO, bonded to 3 H and C", "atoms_like_it_with_itself": 2, "bond_lengths_ang": {"H": [1.09, 1.09, 1.09], "C": [1.52]}, "height_over_the_clean_face's_outermost_heavy_atom_ang": 3.0, "doubt": "Its energy was slow to settle, as La₂O₃'s is without a hole too, and so is a little less sure.", "binding_energy_eV": {"r²SCAN": 288.98, "HSE06": 289.02, "PBEsol": 288.96}, "shifts": [{"from": "free AlMe2(OiPr)'s C bonded to 3 H and C", "eV": {"r²SCAN": -1.31, "HSE06": -1.28, "PBEsol": -1.37}, "initial-state_part_in_r²SCAN_eV": -0.41, "final-state_part_in_r²SCAN_eV": -0.9}], "in_r²SCAN": {"bader_charge_without_and_with_the_hole_e": [0.02, -1.1], "species'_gain_of_bader_electrons_with_the_hole": 0.08, "correction_for_the_hole's_images_already_included_eV": 3.56}}, {"line": "O 1s", "atom": "O6", "which_is": "surface O bonded to H and 2 La, and to Al of the species", "atoms_like_it_with_itself": 1, "bond_lengths_ang": {"H": [0.98], "La": [2.59, 2.75], "species Al": [1.8]}, "hydrogen_bonds": ["donated to O, 1.84 Å from the H"], "height_over_the_clean_face's_outermost_heavy_atom_ang": 0.1, "doubt": "Its energy was slow to settle, as La₂O₃'s is without a hole too, and so is a little less sure.", "binding_energy_eV": {"r²SCAN": 535.19, "HSE06": 535.14, "PBEsol": 535.16}, "shifts": [{"from": "the substrate's own line", "eV": {"r²SCAN": 3.11, "HSE06": 3.13, "PBEsol": 2.83}, "initial-state_part_in_r²SCAN_eV": 1.58, "final-state_part_in_r²SCAN_eV": 1.53}], "in_r²SCAN": {"bader_charge_without_and_with_the_hole_e": [-1.49, -0.94], "correction_for_the_hole's_images_already_included_eV": 3.09}}, {"line": "O 1s", "atom": "O7", "which_is": "surface O bonded to 3 La, and to Al of the species", "atoms_like_it_with_itself": 1, "bond_lengths_ang": {"La": [2.46, 2.58, 2.61], "species Al": [1.76]}, "height_over_the_clean_face's_outermost_heavy_atom_ang": -0.7, "doubt": "Its energy was slow to settle, as La₂O₃'s is without a hole too, and so is a little less sure.", "binding_energy_eV": {"r²SCAN": 532.82, "HSE06": 532.78, "PBEsol": 532.98}, "shifts": [{"from": "the substrate's own line", "eV": {"r²SCAN": 0.74, "HSE06": 0.78, "PBEsol": 0.64}, "initial-state_part_in_r²SCAN_eV": 0.13, "final-state_part_in_r²SCAN_eV": 0.61}], "in_r²SCAN": {"bader_charge_without_and_with_the_hole_e": [-1.52, -0.9], "correction_for_the_hole's_images_already_included_eV": 3.03}}], "agreement_of_the_functionals": {"shifts_whose_sign_they_agree_on": 8, "shifts_whose_sign_they_disagree_on": 0, "their_mean_span": "0.12 eV, or 6% of the shifts' mean size"}, "clean_face's_top_atoms'_binding_energies_in_r²SCAN_eV": ["O bonded to H and 2 La, 0.0 Å deep: 534.17", "O bonded to H and 3 La, 0.3 Å deep: 534.66", "O bonded to 4 La, 2.4 Å deep: 532.16", "O bonded to 6 La, 3.3 Å deep: 531.82", "O bonded to 5 La, 3.2 Å deep: 531.90"], "structure": {"about": "In Å, with z along the outward normal. The atoms with lines are numbered, and the rest of the species and the slab's nearest atoms follow.", "cell_ang": [[11.786, 0.0, 0.0], [-5.893, 10.207, 0.0], [0.0, 0.0, 26.0]], "atoms": ["Al1 0.00 0.00 0.00", "O2 0.38 1.70 0.40", "C3 1.30 1.94 1.47", "C4 0.18 -1.24 1.53", "C5 0.95 3.22 2.20", "O6 -1.66 -0.01 -0.70", "O7 0.85 -0.33 -1.51", "H 1.21 -1.53 1.75", "H -0.39 -2.16 1.38", "H -0.22 -0.79 2.45", "C 2.72 1.96 0.92", "H 1.58 3.34 3.08", "H -0.09 3.21 2.51", "H 1.11 4.10 1.56", "H 1.23 1.11 2.19", "H 2.96 1.02 0.41", "H 2.83 2.77 0.19", "H 3.45 2.11 1.72", "H -2.54 -0.12 -0.30", "H 0.57 3.64 -0.31", "H 0.71 -2.80 -0.25", "H -1.28 2.67 -0.71", "H 4.78 4.14 -0.06", "La 0.75 1.87 -2.60", "H 4.50 -0.69 -0.62", "O 4.62 4.13 -1.01", "La 2.66 -1.81 -2.57", "La -1.09 -1.72 -2.56", "O 0.83 4.22 -1.03", "O -4.31 0.01 -0.79", "O 4.43 -0.25 -1.47", "La -3.13 1.31 -2.62", "O 0.75 -3.13 -1.15", "H -3.14 -2.44 -0.22", "O -1.50 2.85 -1.63", "O -3.10 -2.80 -1.11", "O -0.93 0.72 -3.95", "O 2.66 0.22 -4.10", "O -3.17 -0.99 -3.35", "O 2.76 2.91 -3.03", "O 0.88 -2.47 -4.08", "H -4.95 0.46 -0.23"]}, "run_times": ["the ground state of a slab in VASP, in PBEsol and then r²SCAN and then HSE06, with its answer to a field (123 atoms): 4,011 s on 16 vCPUs (AMD EPYC).", "a core hole of a slab in VASP, in PBEsol and then r²SCAN and then HSE06, 7 runs (123 atoms): 1,960 to 3,801 s each on 16 vCPUs (AMD EPYC, Intel Xeon)."]}